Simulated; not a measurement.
{"formula": "TiMoN", "space_group": "P4/nmm", "property": "electric field gradients and quadrupole couplings", "method": {"name": "r²SCAN", "program": "dft", "known_error": "In our tests on 74 crystals, 83 quadrupole couplings of various elements lay typically 10% from the measured ones, and within 25% four times in five, though small ones can be far off."}, "notes": ["The gradients are for atoms at rest. Vzz is the tensor's principal value of largest size. A coupling is the size of eQVzz/h, for the isotope's tabulated quadrupole moment Q (Stone, IAEA, INDC(NDS)-0833, 2021)."], "caution": "Some of these results are doubtful; see the notes after them.", "values": {"sites": {"Ti": {"Vzz_1e21_V_per_m2": -2.07, "asymmetry": 0.0, "isotope": "49Ti", "quadrupole_coupling_size_MHz": 12.4, "highest_NQR_line_MHz": 2.65}, "Mo": {"Vzz_1e21_V_per_m2": null}, "N": {"Vzz_1e21_V_per_m2": -0.18, "asymmetry": 0.0, "Vzz_axis": "along c (along its bonds to Mo and Ti)", "isotope": "14N", "quadrupole_coupling_size_MHz": 0.087, "highest_NQR_line_MHz": 0.065}}}, "structure": {"origin_choice": 2, "cell": {"a": 3.053, "c": 7.589}, "sites": [["Ti", "2c", 0.25, 0.25, 0.1416], ["Mo", "2c", 0.25, 0.25, 0.5929], ["N", "2c", 0.25, 0.25, 0.8705]], "relaxed_in": "r²SCAN", "starting_structure": "a calculated one from the Alexandria database"}, "ground_state": {"method": "r²SCAN", "program": "dft", "energy_above_hull_meV_per_atom": 116, "magnetic_order": "none"}, "notes_on_the_results": {"notes": ["In 10²¹ V/m², Vzz comes out as −0.11 (asymmetry 0.00) at Mo. That isn't given as a value, since it changes much with the k-points.", "By Löwdin's projections, N's p orbital along the axis of Vzz holds 1.41 electrons, and the two across it 1.43 each on average. These counts move charge from anions to cations, so they compare only between sites with like neighbours, and to about 0.03 electron. In our tests an imbalance of under 0.2 electron followed the gradient poorly.", "At Ti, a coarser mesh of k-points may change the gradient by up to a quarter, or by 0.04 × 10²¹ V/m² where it is small."]}, "run_times": {"this_property": ["r²SCAN single point with electric field gradients (6 atoms, 5,488 k-points): 9 s on 16 vCPUs (AMD EPYC).", "r²SCAN single point with electric field gradients (6 atoms, 2,700 k-points): 12 s on 4 vCPUs (AMD EPYC).", "r²SCAN single point (6 atoms, 1,280 k-points): 9 s on 4 vCPUs (AMD EPYC).", "Together these used 3.8 vCPU-minutes."]}}